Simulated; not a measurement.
{"formula": "Ba2SrSnO", "space_group": "Imma", "property": "surface energy and work function", "of": {"face": "(0 1 1)", "termination": "half a plane of O, with 2 Ba at 1.48 Å beneath it as cut"}, "method": {"name": "r²SCAN+rVV10 on a slab", "program": "dft", "known_error": "In our r²SCAN tests, work functions were 0.2 eV too low on average and up to 0.7 (37 faces of 16 crystals), and five elements' mean surface energies within 21% of measurement; compounds' are untested."}, "notes": ["The surface stress is rough: in our test on one face of a metal, it went from 0.8 to 1.9 N/m with the mesh and the thickness.", "The cut leaves half of one plane on each side, and a face that ends in a whole plane can have very different values.", "The cut breaks 8.1 Ba–Sn (3.71 Å), 4.0 Ba–O (2.70 Å), 4.0 Sr–Sn (4.05 Å) and 2.0 Sr–O (2.62 Å) bonds per nm², for the two new faces together.", "The slab is bare and stoichiometric. A learned potential (PET-OMat) chose its cut and starting positions, from which r²SCAN+rVV10 relaxed it. A reconstruction may have been missed, and no other thickness was tried.", "The values leave out spin–orbit coupling."], "caution": "The crystal's structure or ground state is in some doubt; see the notes after the results.", "structure": {"cell": {"a": 7.627, "b": 10.451, "c": 7.654}, "sites": [["Ba", "8g", 0.25, 0.0105, 0.25], ["Sr", "4e", 0, 0.25, 0.9766], ["Sn", "4e", 0, 0.25, 0.5057], ["O", "4a", 0, 0, 0]], "relaxed_in": "r²SCAN+rVV10", "starting_structure": "a calculated one, made by putting other elements into a structure from the Materials Project or the Crystallography Open Database and relaxing it with the learned potential PET-OMat", "slab": {"atoms": 60, "thickness_A": 18.5, "surface_cell": {"a": 7.52, "b": 13.15, "gamma": 91.0}}}, "values": {"surface_energy_J_per_m2": 0.82, "work_function_eV": 2.49, "tensile_surface_stress_averaged_over_directions_N_per_m": 0.0, "outer_atoms_move_out_from_slab_middle_A": {"O": -0.58}}, "ground_state": {"method": "r²SCAN+rVV10", "program": "dft", "energy_above_hull_meV_per_atom": 24, "magnetic_order": "none"}, "notes_on_the_results": {"notes": ["Another cut of this face gives 0.9 J/m², as the mean of its two sides.", "The remaining notes are on the crystal's structure and ground state.", "The ground state's bands, in r²SCAN+rVV10, touch or overlap only slightly, and that functional can close a real gap."]}, "run_times": {"this_property": ["The learned potential PET-OMat, first guess at the structure, which DFT may not use (10 atoms): 7 s on 4 vCPUs (AMD EPYC).", "The learned potential PET-OMat, screening and relaxations of candidate slabs, 3 runs (at most 112 atoms): from 70 s (1 face) to 7.1 min (12 faces) on 16 vCPUs (AMD EPYC), summing to 10 min.", "r²SCAN+rVV10 relaxation in a fixed cell, 6 runs (cell with vacuum): from 99 s (30 atoms, 25 k-points, 4 steps) to 11 min (60 atoms, 15 k-points, 7 steps) on 16 vCPUs (Intel Xeon), summing to 25 min.", "r²SCAN+rVV10 single point, 11 runs: from 38 s (10 atoms, 704 k-points) to 4.2 min (60 atoms, 40 k-points, cell with vacuum) on 16 vCPUs, summing to 23 min.", "Together these used 15 vCPU-hours.", "These runs were for 6 cuts of its faces together."]}}